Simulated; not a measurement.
{"formula": "ScInSn", "space_group": "Cmcm", "property": "orbital make-up of the electronic states", "method": {"name": "r²SCAN, with Löwdin's projections of the states", "program": "our DFT code", "known_error": "In our tests on 61 crystals, our DFT code and VASP agreed within 0.05 eV on a centre and 1 point on a share nine times in ten, but another choice of orbitals often changes a share by 10 to 60% of itself, and typically moves a centre by 0.1 eV, or by 0.3 for an early metal's d and 0.7 for a metal's p."}, "notes": ["Our DFT code projects the states on free atoms' orbitals, made orthogonal by Löwdin's method, and our own script averages over energy, so counts and shares are approximate.", "A shell's centre is the mean energy of the middle 80% of its filled states, over all its element's atoms, and its marks are the means around their 10% and 90% points. Its count includes its share of the bonds, so a formally empty shell has one too.", "Energies are from the Fermi level, and states are counted down to −17 eV. A shell may have gaps between its marks, so its centre is a mean and needn't be a level. Weight in a distant band can pull a mark far out, and the centre too.", "Densities of states are of both spins, and are converged to about 5%, except beside narrow peaks and in dips. Those at the Fermi level are averaged over about 0.1 eV, so beside a steep edge they take in its tail.", "The rest of the states lies in shells that aren't named, such as most elements' outer s, or in no orbital, as between the atoms. Most metals' empty p shells aren't projected on, so their neighbours' counts and shares take in part of that weight.", "The d shell of Sc is wide enough to take in part of the neighbours' states, so its weight in the filled states and at the Fermi level can be too high.", "These states are calculated without spin–orbit coupling, which would split In 5p and Sn 5p."], "values": {"filled_shells": {"Sc 3d": {"electrons_per_atom": 1.9, "centre_eV": -1.59, "lower_mark_eV": -5.4, "upper_mark_eV": -0.2}, "In 5s": {"electrons_per_atom": 1.2, "centre_eV": -5.35, "lower_mark_eV": -8.7, "upper_mark_eV": -1.7}, "In 5p": {"electrons_per_atom": 2.1, "centre_eV": -3.24, "lower_mark_eV": -7.9, "upper_mark_eV": -0.5}, "Sn 5s": {"electrons_per_atom": 1.4, "centre_eV": -7.33, "lower_mark_eV": -9.6, "upper_mark_eV": -3.1}, "Sn 5p": {"electrons_per_atom": 2.9, "centre_eV": -2.76, "lower_mark_eV": -6.7, "upper_mark_eV": -0.9}}, "states_at_the_fermi_level_per_eV_per_atom": 0.52, "mean_states_per_eV_per_atom_in_ranges_from_the_fermi_level": {"−1.5 to 0 eV": 0.59, "−0.3 to 0 eV": 0.52, "0 to 0.3 eV": 0.44, "0 to 1.5 eV": 0.5}, "shares_at_the_fermi_level_percent": {"Sc 3d": 58, "In 5p": 19, "Sn 5p": 13, "In 5s": 4, "Sn 5s": 2, "the rest": 4}, "states_at_the_fermi_level_per_eV_per_atom_of_its_element": {"Sc 3d": 0.91, "In 5s": 0.055, "In 5p": 0.3, "Sn 5s": 0.032, "Sn 5p": 0.2}}, "structure": {"cell": {"a": 4.268, "b": 15.475, "c": 4.214}, "sites": [["Sc", "4c", 0, 0.089, 0.25], ["In", "4c", 0, 0.7449, 0.25], ["Sn", "4c", 0, 0.4284, 0.25]], "relaxed_in": "r²SCAN", "starting_structure": "a calculated one from the Alexandria database"}, "ground_state": {"method": "r²SCAN", "program": "our DFT code", "energy_above_hull_meV_per_atom": 11, "magnetic_order": "none"}, "notes_on_the_results": {"notes": ["Within 1.5 eV of the Fermi level the density of states, per eV and atom and averaged over about 0.1 eV, is highest (0.68) at −1.30 eV. Within 1.5 eV of the Fermi level it is lowest (0.41) at +0.20 eV."]}, "run_times": {"this_property": ["Our DFT code, r²SCAN single point with density of states (6 atoms, 9×9×9 k-mesh, 16×16×16 k-mesh for the density of states): 30 s on 16 vCPUs (AMD EPYC)."]}}